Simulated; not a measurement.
{"formula": "YIrIn4", "space_group": "Pmma", "property": "electric field gradients and quadrupole couplings", "method": {"name": "r²SCAN", "program": "dft", "known_error": "These runs use's own PAW data, which differ from the ground state's."}, "notes": ["The gradients are for atoms at rest. Vzz is the tensor's principal value of largest size. A coupling is the size of eQVzz/h, for the isotope's tabulated quadrupole moment Q (Stone, IAEA, INDC(NDS)-0833, 2021). A site's number counts its element's sites in the structure's order.", "Spin–orbit coupling is left out, which can move the gradients at and beside Ir and In. In our tests it moved some heavy elements' by next to nothing, and Bi's in Bi₂Se₃ by over half."], "caution": "Some of these results are doubtful; see the notes after them.", "structure": {"cell": {"a": 8.537, "b": 4.331, "c": 7.34}, "sites": [["Y", "2e", 0.25, 0, 0.3962], ["Ir", "2e", 0.25, 0, 0.7928], ["In", "2a", 0, 0, 0], ["In", "2f", 0.25, 0.5, 0.0651], ["In", "4j", 0.0634, 0.5, 0.6816]], "relaxed_in": "r²SCAN", "starting_structure": "a calculated one from the Alexandria database"}, "values": {"sites": {"Y": {"Vzz_1e21_V_per_m2": -6.48, "asymmetry": 0.93}, "Ir": {"Vzz_1e21_V_per_m2": -7.76, "asymmetry": 0.03, "Vzz_axis": "along b", "isotope": "191Ir", "quadrupole_coupling_size_MHz": 153, "highest_NQR_line_MHz": 76.5}, "In1": {"Vzz_1e21_V_per_m2": -26.1, "asymmetry": 0.02, "isotope": "115In", "quadrupole_coupling_size_MHz": 487, "highest_NQR_line_MHz": 81.1}, "In2": {"Vzz_1e21_V_per_m2": 6.79, "asymmetry": 0.32, "isotope": "115In", "quadrupole_coupling_size_MHz": 127, "highest_NQR_line_MHz": 21.0}, "In3": {"Vzz_1e21_V_per_m2": 10.2, "asymmetry": 0.66, "isotope": "115In", "quadrupole_coupling_size_MHz": 191, "highest_NQR_line_MHz": 30.7}}}, "ground_state": {"method": "r²SCAN", "program": "dft", "energy_above_hull_meV_per_atom": 72, "magnetic_order": "none"}, "notes_on_the_results": {"notes": ["By Löwdin's projections in the DFT code, Ir's d orbitals hold 8.19 electrons, and dxy + dx²−y² − (dxz + dyz)/2 − dz² is −0.05, with z along the axis of Vzz. These counts move charge from anions to cations, so they compare only between sites with like neighbours, and to about 0.03 electron. A positive imbalance makes Vzz more positive, but uneven p orbitals, which aren't counted, often outweigh it.", "The gradient at Ir is less sure than the known error says.", "At Y, In1, In2 and In3, a coarser mesh of k-points may change the gradient by up to a quarter, or by 0.04 × 10²¹ V/m² where it is small.", "Where the asymmetry is near 1, Vzz's sign and axis say little."]}, "run_times": {"this_property": ["r²SCAN single point with electric field gradients (12 atoms, 720 k-points): 2.1 min on 4 vCPUs (Intel Xeon).", "r²SCAN single point with electric field gradients on a coarser k-mesh as a check (12 atoms, 320 k-points): 32 s on 4 vCPUs (Intel Xeon).", "r²SCAN single point (12 atoms, 320 k-points): 73 s on 4 vCPUs (Intel Xeon).", "Together these used 15 vCPU-minutes."]}}